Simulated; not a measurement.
{"formula": "Ta3CrB8", "space_group": "P6/mmm", "property": "altermagnetism and spin splitting", "method": {"name": "r²SCAN", "program": "dft", "known_error": "Its classing of a given order agreed with a second analysis for all 137 antiferromagnets in our tests, so it is as sure as the calculated order and structure."}, "notes": ["The values leave out spin–orbit coupling.", "The remaining notes are on the crystal's structure and ground state.", "r²SCAN puts the magnetic metals Cr, Fe and Co too low in energy beside many of their compounds, so one that has been made can seem unstable, most of all where that element is among its competing phases.", "r²SCAN can give a metal moments that are too large, or that the real one lacks, and can choose the wrong order."], "caution": "The crystal's structure or ground state is in some doubt; see the notes after the results.", "values": {"is_altermagnet": false, "largest_spin_moment_within_a_sphere_μB": 2.42}, "structure": {"cell": {"a": 3.072, "c": 12.985}, "sites": [["Ta", "1a", 0, 0, 0], ["Ta", "2e", 0, 0, 0.2532], ["Cr", "1b", 0, 0, 0.5], ["B", "4h", "1/3", "2/3", 0.1275], ["B", "4h", "1/3", "2/3", 0.3832]], "relaxed_in": "r²SCAN", "starting_structure": "a calculated one, made by putting other elements into a structure from the Materials Project or the Crystallography Open Database and relaxing it with the learned potential PET-OMat"}, "ground_state": {"method": "r²SCAN", "program": "dft", "energy_above_hull_meV_per_atom": 48, "magnetic_order": "antiferromagnetic", "kind_of_order_is_decided_in_this_method": false}, "notes_on_the_results": {"notes": ["In the calculated order, spins are parallel out to 12.29 Å, and opposed in all of the Cr–Cr pairs at 12.98 Å and in all at 13.34 Å. The real crystal's pattern can be another.", "It isn't an altermagnet, since a translation takes one spin's atoms to the other's, which makes the two spins' bands the same at every k-point. None of the orders that were searched is one.", "The remaining notes are on the crystal's structure and ground state.", "The magnetic order is undecided, since the lowest states are too close to rank with confidence."]}}